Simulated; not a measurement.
{"formula": "CdSb2", "space_group": "Pna2_1", "property": "surface energy and band edges", "of": {"face": "(0 1 0)", "termination": "Sb, with Cd at 0.83 Å beneath it as cut"}, "method": {"name": "r²SCAN+rVV10 on a slab, with HSE06 for the band edges that are marked so", "program": "dft", "known_error": "In our tests on ten faces, ionisation energies were on average 0.4 eV off in HSE06 and 0.8 in r²SCAN, and up to 1.1 and 1.7 too low (MgO), and seven faces' affinities 0.3 and 0.4 eV off on average, and up to 0.9 and 1.2; the surface energy is untested."}, "notes": ["The band edges are the crystal's own, and leave out the face's states in the gap.", "The cut parts a slightly buckled plane of atoms, and a face that ends in the whole plane can have very different values.", "The cut breaks 5.8 Sb–Sb (2.79 to 2.83 Å) and 2.9 Cd–Sb (2.82 Å) bonds per nm², for the two new faces together.", "The slab is bare and stoichiometric. A learned potential (PET-OMat) chose its cut and starting positions, from which r²SCAN+rVV10 relaxed it, with its middle held. A reconstruction may have been missed.", "The values leave out spin–orbit coupling.", "The remaining notes are on the crystal's structure and ground state.", "Without spin–orbit coupling, a narrow gap in r²SCAN+rVV10 of a compound of Sb, Te, Hg or Tl can be too wide as well as too narrow."], "caution": "Some of these results are doubtful; see the notes after them.", "structure": {"cell": {"a": 11.131, "b": 6.187, "c": 6.156}, "sites": [["Cd", "4a", 0.1482, 0.1068, 0], ["Sb", "4a", 0.0036, 0.7591, 0.1597], ["Sb", "4a", 0.142, 0.423, 0.3297]], "relaxed_in": "r²SCAN+rVV10", "starting_structure": "a guess, made by putting other elements into another crystal's structure, and relaxing or resizing it with learned potentials", "slab": {"atoms": 36, "thickness_A": 18.6, "surface_cell": {"a": 6.16, "b": 11.13, "gamma": 90.0}}}, "values": {"surface_energy_J_per_m2": 0.55, "ionisation_energy_eV": 5.21, "electron_affinity_eV": 4.29, "ionisation_energy_hse06_eV": 5.36, "electron_affinity_hse06_eV": 4.12, "gap_at_face_eV": 0.75, "filled_surface_states_above_valence_top_eV": 0.17, "tensile_surface_stress_averaged_over_directions_N_per_m": 0.5, "outer_atoms_move_out_from_slab_middle_A": {"Sb": -0.87}}, "ground_state": {"method": "r²SCAN+rVV10", "program": "dft", "energy_above_hull_meV_per_atom": 38, "magnetic_order": "none"}, "notes_on_the_results": {"notes": ["Relaxing forms new Sb–Sb bonds of 2.82 Å in place of severed ones.", "It moves Cd atoms by up to 2.4 Å, so the values are of a face that has rearranged, and may no longer end as it was cut.", "Another cut of this face gives 0.52 J/m².", "The remaining notes are on the crystal's structure and ground state.", "Another structure of this formula, one built by analogy with a form of CdAs₂, in space group I4_122, lies 18 meV per atom below the crystal."]}, "run_times": {"this_property": ["The learned potential PET-OMat, first guess at the structure, which DFT may not use (12 atoms): 8 s on 4 vCPUs (AMD EPYC).", "The learned potential PET-OMat, screening and relaxations of candidate slabs, 3 runs (at most 128 atoms): from 81 s (1 face) to 7.0 min (13 faces) on 16 vCPUs (AMD EPYC), summing to 9.9 min.", "r²SCAN+rVV10 relaxation in a fixed cell, 10 runs (cell with vacuum): from 14 s (12 atoms, 16 k-points, 4 steps) to 63 s (36 atoms, 8 k-points, 7 steps) on 16 vCPUs (AMD EPYC), summing to 7.2 min.", "r²SCAN+rVV10 single point, 8 runs: from 18 s (12 atoms, 90 k-points) to 51 s (24 atoms, 6 k-points, cell with vacuum) on 4 vCPUs (AMD EPYC), summing to 4.0 min.", "r²SCAN+rVV10 single point, 10 runs (cell with vacuum): from 17 s (24 atoms, 6 k-points) to 52 s (36 atoms, 15 k-points) on 16 vCPUs (AMD EPYC), summing to 5.4 min.", "r²SCAN+rVV10 single point with band energies, 5 runs (cell with vacuum): from 55 s (24 atoms, 25 k-points, bands at 20 k-points) to 2.4 min (36 atoms, 15 k-points, bands at 17 k-points) on 16 vCPUs (AMD EPYC), summing to 7.3 min.", "r²SCAN+rVV10 single point with band energies, 2 runs (12 atoms, bands at 1 k-point): 25 s (54 k-points) and 27 s (75 k-points) on 4 vCPUs (AMD EPYC).", "HSE06 single point with band energies (12 atoms, 54 k-points, bands at 6 k-points): 44 s on 32 vCPUs (AMD EPYC).", "HSE06 single point, 5 runs (cell with vacuum): from 29 s (12 atoms, 9 k-points) to 2.7 min (24 atoms, 6 k-points) on 16 vCPUs, summing to 8.5 min.", "Together these used 11 vCPU-hours.", "These runs were for 5 cuts of its faces together."]}}